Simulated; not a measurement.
{"material": "amorphous Si₀.₆La₀.₄O₁.₈ on Si", "family": "amorphous insulators on silicon, germanium and other cubic channels", "design": {"channel": "Si", "host": "Si", "guest": "La", "share": 0.4, "nitrogen": 0}, "what": "one periodic stack of amorphous Si₀.₆La₀.₄O₁.₈ and Si(001), with two interfaces", "formula": "La16O88Si112", "method": "A stack is periodic, with two abrupt interfaces on Si(001), and has no native oxide, interlayer, hydrogen or fixed charge. The insulator has just enough extra anions to take the electrons of the faces' cut bonds. The insulator was melted and quenched between the faces by the learned potential PET-MAD, with every mass set to 25 u, under restraints that keep the channel whole, its back bonds free of anions, the anions apart and the film unpolarised. Then r²SCAN relaxed it for up to about eight steps at one k-point, with the channel's inner planes held, and lined up the two sides by the potentials at their atoms. The insulator's edges are medians over 6 cells of the glass alone, which PET-MAD quenched and r²SCAN relaxed. They are from PBE0 with 1/ε∞ of exact exchange, in one snapshot of PET-MAD's zero-point and 300 K vibrations. The channel's edges are HSE06's at r²SCAN's lattice, with the valence edge raised as spin–orbit coupling raises r²SCAN's. The code is our DFT code, but for the channel's lattice and spin–orbit shift and the glass's ε∞, which are VASP's.", "check_against_measurements": {"summary": "This method failed its check, against internal photoemission from one group on 12 channels and photoemission from seven groups on silicon. Between channels, a change in the insulator's conduction edge over the channel's valence edge was 0.68 eV off (root mean square), where 0.5 was allowed and predicting no change gives 0.70. A change of insulator was 0.69 eV off for electrons, against 0.64, and 0.87 for holes, against 0.92. Without silica, both were about twice as far off as predicting no change. Against internal photoemission, the conduction edges of insulators other than silica lay 0.5 eV too low on silicon, on average, and 0.5 eV too high on germanium. Barriers for holes were 0.7 eV too high on average, and Al₂O₃'s and HfO₂'s on silicon 0.9 to 2.3 eV too high. Nine of the alloy channels weren't compared, SiGe among them. The channel's gap, which the barrier for electrons subtracts, is unchecked, as are the density, the permittivity and the bonds.", "properties": {}}, "caveats": ["The potential feels no long-range field, and it sets where the ions near the interface end up, and so the interface's dipole. Melting eight pairs again in r²SCAN moved their mean barriers by up to 0.7 eV, and the standard errors leave that out.", "A stack has a gap if r²SCAN gives it over 0.3 eV at its one k-point. The others are averaged in, and the mean is unsound if they are the majority.", "By our own rule, a cell is partly crystallised if its cations' strongest Bragg peak is over half a perfect crystal's. Glassy ones have 0.15 to 0.4 of it, and some lie between.", "The hybrid's gaps of these glasses can miss those of real films by about 2 eV either way. Silica's is 9.9 eV against a measured 8.9 (Afanas'ev and Stesmans, 2000)."], "against_photoemission": "This very pair wasn't compared. In the check's Si₀.₆Hf₀.₄O₂ on Si, the insulator's conduction edge over the channel's valence edge is 0.28 eV above one group's measured value, and the barrier for holes is 1.22 eV above one group's measured value. In the check's SiO₂ on Si, the insulator's conduction edge over the channel's valence edge is 0.11 eV below the median of 3 series of measurements (whose values span 0.2 eV), and the barrier for holes is 1.13 eV above the median of 5 series of measurements (whose values span 0.5 eV). This design may miss by another amount.", "this_stack": {"electron_barrier_ev": 2.127, "hole_barrier_ev": 4.109, "r2scan_gap_at_one_k_point_ev": 1.267}, "mean_of_all_stacks": {"electron_barrier_ev": 2.479, "hole_barrier_ev": 3.758, "percent_with_a_gap": 90.0}, "partly_crystallised": false, "strongest_bragg_peak_of_the_cations": 0.257, "mean_atom_of_the_channel_faces": {"bonds_to_insulator_anions": 2.0, "bonds_to_insulator_cations": 0.0, "bonds_along_the_face": 0.0, "share_with_under_four_bonds": 0.0}, "largest_force_left_ev_angstrom": 0.053, "quench_ps": 14.1, "structure_from_learned_potential": {"lattice_angstrom": [[10.88, 0.0, 0.0], [0.0, 10.88, 0.0], [0.0, 0.0, 31.303]], "sites_fractional": [["Si", 0.0151, 0.0233, 0.4351], ["Si", 0.212, 0.2371, 0.4312], ["Si", 0.0238, 0.5163, 0.4302], ["Si", 0.2211, 0.7371, 0.439], ["Si", 0.5221, 0.0257, 0.4338], ["Si", 0.7257, 0.2435, 0.4365], ["Si", 0.5282, 0.5344, 0.4403], ["Si", 0.7387, 0.7375, 0.4364], ["Si", 0.1211, 0.3763, 0.3849], ["Si", 0.3725, 0.1316, 0.3939], ["Si", 0.1217, 0.8778, 0.3927], ["Si", 0.3768, 0.6345, 0.3969], ["Si", 0.6201, 0.3841, 0.3927], ["Si", 0.8696, 0.1306, 0.3938], ["Si", 0.6296, 0.8793, 0.3925], ["Si", 0.8711, 0.6234, 0.3923], ["Si", 0.9932, 0.2477, 0.3465], ["Si", 0.2509, 0.0008, 0.3492], ["Si", 0.998, 0.7509, 0.3487], ["Si", 0.2583, 0.5055, 0.3485], ["Si", 0.4976, 0.2545, 0.3489], ["Si", 0.7527, 0.0019, 0.3483], ["Si", 0.4998, 0.7529, 0.3497], ["Si", 0.7497, 0.4989, 0.3479], ["Si", 0.125, 0.125, 0.3041], ["Si", 0.375, 0.375, 0.3041], ["Si", 0.125, 0.625, 0.3041], ["Si", 0.375, 0.875, 0.3041], ["Si", 0.625, 0.125, 0.3041], ["Si", 0.875, 0.375, 0.3041], ["Si", 0.625, 0.625, 0.3041], ["Si", 0.875, 0.875, 0.3041], ["Si", 0.0, 0.0, 0.2607], ["Si", 0.25, 0.25, 0.2607], ["Si", 0.0, 0.5, 0.2607], ["Si", 0.25, 0.75, 0.2607], ["Si", 0.5, 0.0, 0.2607], ["Si", 0.75, 0.25, 0.2607], ["Si", 0.5, 0.5, 0.2607], ["Si", 0.75, 0.75, 0.2607], ["Si", 0.125, 0.375, 0.2172], ["Si", 0.375, 0.125, 0.2172], ["Si", 0.125, 0.875, 0.2172], ["Si", 0.375, 0.625, 0.2172], ["Si", 0.625, 0.375, 0.2172], ["Si", 0.875, 0.125, 0.2172], ["Si", 0.625, 0.875, 0.2172], ["Si", 0.875, 0.625, 0.2172], ["Si", 0.0, 0.25, 0.1738], ["Si", 0.25, 0.0, 0.1738], ["Si", 0.0, 0.75, 0.1738], ["Si", 0.25, 0.5, 0.1738], ["Si", 0.5, 0.25, 0.1738], ["Si", 0.75, 0.0, 0.1738], ["Si", 0.5, 0.75, 0.1738], ["Si", 0.75, 0.5, 0.1738], ["Si", 0.125, 0.125, 0.1303], ["Si", 0.375, 0.375, 0.1303], ["Si", 0.125, 0.625, 0.1303], ["Si", 0.375, 0.875, 0.1303], ["Si", 0.625, 0.125, 0.1303], ["Si", 0.875, 0.375, 0.1303], ["Si", 0.625, 0.625, 0.1303], ["Si", 0.875, 0.875, 0.1303], ["Si", 0.0052, 0.9945, 0.0848], ["Si", 0.2533, 0.2456, 0.0857], ["Si", 0.0036, 0.4973, 0.0879], ["Si", 0.2496, 0.7476, 0.0869], ["Si", 0.5033, 0.9965, 0.0896], ["Si", 0.7556, 0.2436, 0.0863], ["Si", 0.5069, 0.4922, 0.0865], ["Si", 0.7569, 0.7429, 0.0864], ["Si", 0.1309, 0.3779, 0.044], ["Si", 0.3771, 0.1088, 0.0445], ["Si", 0.1214, 0.8613, 0.0395], ["Si", 0.3792, 0.6188, 0.0466], ["Si", 0.629, 0.3632, 0.0417], ["Si", 0.8814, 0.119, 0.0412], ["Si", 0.6309, 0.8749, 0.0477], ["Si", 0.8787, 0.6121, 0.042], ["Si", 0.994, 0.267, 0.0019], ["Si", 0.2844, 0.9538, 0.0015], ["Si", 0.014, 0.711, 0.9943], ["Si", 0.2401, 0.5206, 0.0004], ["Si", 0.5225, 0.209, 0.0026], ["Si", 0.7316, 0.0089, 0.0012], ["Si", 0.4949, 0.7597, 0.0078], ["Si", 0.7805, 0.4605, 0.9994], ["Si", 0.2941, 0.4503, 0.5686], ["O", 0.3735, 0.567, 0.585], ["Si", 0.134, 0.9599, 0.9214], ["O", 0.3528, 0.2861, 0.7866], ["O", 0.4654, 0.9604, 0.4761], ["O", 0.3094, 0.0205, 0.5399], ["Si", 0.6661, 0.8946, 0.6483], ["Si", 0.1285, 0.6838, 0.7694], ["O", 0.6937, 0.0103, 0.6137], ["O", 0.0334, 0.3146, 0.8937], ["O", 0.1251, 0.2671, 0.7473], ["O", 0.0754, 0.3949, 0.6809], ["O", 0.9642, 0.7557, 0.6817], ["O", 0.4522, 0.0889, 0.7352], ["O", 0.6717, 0.6907, 0.7087], ["La", 0.8803, 0.7093, 0.606], ["O", 0.0049, 0.9646, 0.9478], ["O", 0.8449, 0.3761, 0.6937], ["Si", 0.1231, 0.3899, 0.5042], ["O", 0.9021, 0.4393, 0.8427], ["O", 0.1169, 0.0865, 0.8915], ["Si", 0.412, 0.22, 0.9103], ["O", 0.2606, 0.6742, 0.7949], ["O", 0.453, 0.2457, 0.959], ["O", 0.9215, 0.269, 0.625], ["O", 0.8899, 0.9093, 0.8771], ["O", 0.7715, 0.9331, 0.6829], ["La", 0.5461, 0.2842, 0.5187], ["Si", 0.5566, 0.6073, 0.7192], ["Si", 0.11, 0.7743, 0.68], ["O", 0.2179, 0.4013, 0.6102], ["La", 0.8307, 0.7941, 0.7407], ["O", 0.8435, 0.1244, 0.9099], ["O", 0.9517, 0.7174, 0.948], ["Si", 0.4907, 0.4593, 0.8716], ["Si", 0.4404, 0.957, 0.5276], ["O", 0.8131, 0.7903, 0.4778], ["O", 0.1195, 0.1269, 0.4468], ["Si", 0.1955, 0.023, 0.6593], ["O", 0.4908, 0.4815, 0.4865], ["O", 0.7361, 0.2018, 0.7432], ["O", 0.1542, 0.9932, 0.6112], ["O", 0.499, 0.5079, 0.6863], ["La", 0.1974, 0.1835, 0.5767], ["Si", 0.7696, 0.1248, 0.7863], ["O", 0.5349, 0.9269, 0.6711], ["O", 0.0388, 0.5664, 0.7711], ["O", 0.1968, 0.4962, 0.5311], ["O", 0.7606, 0.6529, 0.8022], ["O", 0.981, 0.8152, 0.5444], ["O", 0.8861, 0.361, 0.9829], ["O", 0.1572, 0.8448, 0.8908], ["O", 0.3047, 0.3368, 0.6953], ["O", 0.6152, 0.474, 0.8407], ["La", 0.2145, 0.8128, 0.5577], ["O", 0.7542, 0.312, 0.4809], ["O", 0.5156, 0.5488, 0.9126], ["O", 0.5777, 0.7017, 0.9696], ["O", 0.125, 0.3584, 0.8192], ["Si", 0.6948, 0.0482, 0.5633], ["O", 0.4295, 0.0913, 0.8876], ["O", 0.6314, 0.1145, 0.9874], ["La", 0.9054, 0.6901, 0.8773], ["O", 0.7875, 0.6055, 0.5539], ["Si", 0.3981, 0.7329, 0.7846], ["Si", 0.6362, 0.6163, 0.933], ["O", 0.1743, 0.6914, 0.7181], ["O", 0.5974, 0.515, 0.7605], ["O", 0.4368, 0.6873, 0.7361], ["Si", 0.9413, 0.3914, 0.6539], ["O", 0.7786, 0.9488, 0.5379], ["O", 0.3887, 0.8501, 0.9871], ["O", 0.1483, 0.9175, 0.6915], ["O", 0.9636, 0.977, 0.4815], ["O", 0.3588, 0.4972, 0.8559], ["O", 0.7098, 0.6845, 0.8967], ["O", 0.0925, 0.5508, 0.8753], ["O", 0.1364, 0.1595, 0.6714], ["O", 0.1698, 0.7244, 0.6356], ["O", 0.2688, 0.2659, 0.9071], ["O", 0.2276, 0.321, 0.4748], ["O", 0.6763, 0.7721, 0.6201], ["La", 0.9253, 0.3941, 0.765], ["O", 0.2407, 0.7853, 0.4867], ["La", 0.0237, 0.9941, 0.8223], ["O", 0.6557, 0.1382, 0.8199], ["O", 0.3921, 0.8758, 0.7931], ["La", 0.7653, 0.2728, 0.8729], ["La", 0.5019, 0.3097, 0.731], ["O", 0.7239, 0.5079, 0.9534], ["Si", 0.045, 0.4215, 0.8578], ["O", 0.5514, 0.0457, 0.5463], ["La", 0.8382, 0.3886, 0.5535], ["Si", 0.209, 0.2588, 0.7926], ["Si", 0.1677, 0.2857, 0.6975], ["La", 0.7742, 0.1615, 0.6689], ["O", 0.8305, 0.9896, 0.778], ["O", 0.3412, 0.0522, 0.6599], ["O", 0.7728, 0.9382, 0.9573], ["O", 0.8843, 0.2, 0.8104], ["Si", 0.1303, 0.2209, 0.9156], ["O", 0.1406, 0.6295, 0.986], ["O", 0.6319, 0.6425, 0.4551], ["O", 0.7325, 0.1885, 0.5601], ["O", 0.6176, 0.1365, 0.4504], ["O", 0.6277, 0.4207, 0.5609], ["O", 0.5078, 0.3141, 0.8838], ["Si", 0.8879, 0.8796, 0.511], ["La", 0.4291, 0.067, 0.8144], ["Si", 0.4729, 0.0572, 0.6854], ["O", 0.557, 0.1753, 0.6701], ["O", 0.0072, 0.4492, 0.4776], ["Si", 0.8743, 0.9834, 0.9223], ["O", 0.1232, 0.6229, 0.4408], ["O", 0.1977, 0.1185, 0.8083], ["Si", 0.6291, 0.589, 0.8064], ["O", 0.0595, 0.2936, 0.5364], ["O", 0.3569, 0.3217, 0.5531], ["O", 0.0847, 0.2136, 0.9644], ["O", 0.2411, 0.0004, 0.9543], ["O", 0.5099, 0.6773, 0.8146], ["La", 0.2716, 0.6316, 0.9031], ["O", 0.0464, 0.8036, 0.7835], ["La", 0.5791, 0.6236, 0.5488], ["O", 0.927, 0.5067, 0.6228], ["O", 0.2966, 0.4877, 0.9548], ["O", 0.4412, 0.8207, 0.5472], ["La", 0.2944, 0.5422, 0.6604]]}, "structure_after_r2scan": {"lattice_angstrom": [[10.88, 0.0, 0.0], [0.0, 10.88, 0.0], [0.0, 0.0, 31.303]], "sites_fractional": [["Si", 0.0201, 0.0274, 0.4329], ["Si", 0.2163, 0.2398, 0.4293], ["Si", 0.0273, 0.5199, 0.4292], ["Si", 0.2246, 0.7396, 0.4375], ["Si", 0.5251, 0.0286, 0.4319], ["Si", 0.7283, 0.245, 0.4354], ["Si", 0.5313, 0.5369, 0.4395], ["Si", 0.7415, 0.7398, 0.4348], ["Si", 0.1235, 0.3792, 0.384], ["Si", 0.3752, 0.1334, 0.3924], ["Si", 0.1242, 0.8793, 0.3919], ["Si", 0.3793, 0.6357, 0.3968], ["Si", 0.6226, 0.3859, 0.3924], ["Si", 0.8723, 0.1332, 0.3932], ["Si", 0.6321, 0.8816, 0.3916], ["Si", 0.8731, 0.6245, 0.3917], ["Si", 0.9955, 0.2498, 0.3459], ["Si", 0.2522, 0.0021, 0.3484], ["Si", 0.9999, 0.7521, 0.3482], ["Si", 0.2606, 0.5078, 0.3479], ["Si", 0.5003, 0.2564, 0.3481], ["Si", 0.755, 0.004, 0.3476], ["Si", 0.5017, 0.7539, 0.3491], ["Si", 0.7511, 0.5002, 0.3473], ["Si", 0.125, 0.125, 0.3041], ["Si", 0.375, 0.375, 0.3041], ["Si", 0.125, 0.625, 0.3041], ["Si", 0.375, 0.875, 0.3041], ["Si", 0.625, 0.125, 0.3041], ["Si", 0.875, 0.375, 0.3041], ["Si", 0.625, 0.625, 0.3041], ["Si", 0.875, 0.875, 0.3041], ["Si", 0.0, 0.0, 0.2607], ["Si", 0.25, 0.25, 0.2607], ["Si", 0.0, 0.5, 0.2607], ["Si", 0.25, 0.75, 0.2607], ["Si", 0.5, 0.0, 0.2607], ["Si", 0.75, 0.25, 0.2607], ["Si", 0.5, 0.5, 0.2607], ["Si", 0.75, 0.75, 0.2607], ["Si", 0.125, 0.375, 0.2172], ["Si", 0.375, 0.125, 0.2172], ["Si", 0.125, 0.875, 0.2172], ["Si", 0.375, 0.625, 0.2172], ["Si", 0.625, 0.375, 0.2172], ["Si", 0.875, 0.125, 0.2172], ["Si", 0.625, 0.875, 0.2172], ["Si", 0.875, 0.625, 0.2172], ["Si", 0.0, 0.25, 0.1738], ["Si", 0.25, 0.0, 0.1738], ["Si", 0.0, 0.75, 0.1738], ["Si", 0.25, 0.5, 0.1738], ["Si", 0.5, 0.25, 0.1738], ["Si", 0.75, 0.0, 0.1738], ["Si", 0.5, 0.75, 0.1738], ["Si", 0.75, 0.5, 0.1738], ["Si", 0.125, 0.125, 0.1303], ["Si", 0.375, 0.375, 0.1303], ["Si", 0.125, 0.625, 0.1303], ["Si", 0.375, 0.875, 0.1303], ["Si", 0.625, 0.125, 0.1303], ["Si", 0.875, 0.375, 0.1303], ["Si", 0.625, 0.625, 0.1303], ["Si", 0.875, 0.875, 0.1303], ["Si", 0.0027, 0.9965, 0.0846], ["Si", 0.251, 0.2471, 0.0859], ["Si", 0.0013, 0.4986, 0.0875], ["Si", 0.2474, 0.7488, 0.0868], ["Si", 0.5008, 0.9987, 0.0891], ["Si", 0.7531, 0.2447, 0.0857], ["Si", 0.5046, 0.494, 0.0865], ["Si", 0.7544, 0.7447, 0.0865], ["Si", 0.1272, 0.3768, 0.0436], ["Si", 0.3709, 0.1103, 0.0439], ["Si", 0.1161, 0.8616, 0.0395], ["Si", 0.3755, 0.6187, 0.0462], ["Si", 0.622, 0.3628, 0.0412], ["Si", 0.8779, 0.119, 0.0399], ["Si", 0.6277, 0.8753, 0.0472], ["Si", 0.8729, 0.6133, 0.0418], ["Si", 0.9886, 0.2693, 0.0008], ["Si", 0.2775, 0.9546, 0.0014], ["Si", 0.009, 0.7111, 0.9945], ["Si", 0.2347, 0.5203, 0.0006], ["Si", 0.5149, 0.2093, 0.0015], ["Si", 0.7255, 0.0103, 0.0003], ["Si", 0.4892, 0.7618, 0.0079], ["Si", 0.7733, 0.4613, 0.9997], ["Si", 0.2978, 0.4581, 0.5671], ["O", 0.375, 0.5764, 0.5835], ["Si", 0.1234, 0.9606, 0.9211], ["O", 0.3481, 0.2863, 0.7827], ["O", 0.4674, 0.9609, 0.4736], ["O", 0.3198, 0.024, 0.5391], ["Si", 0.6649, 0.8952, 0.6455], ["Si", 0.118, 0.6909, 0.7657], ["O", 0.6938, 0.0082, 0.6103], ["O", 0.029, 0.3134, 0.8882], ["O", 0.1227, 0.2668, 0.7432], ["O", 0.0749, 0.4008, 0.6786], ["O", 0.9598, 0.7662, 0.6777], ["O", 0.4501, 0.0899, 0.73], ["O", 0.6605, 0.6997, 0.7073], ["La", 0.8869, 0.7151, 0.602], ["O", 0.993, 0.9714, 0.9464], ["O", 0.8424, 0.3905, 0.6883], ["Si", 0.1309, 0.3935, 0.5023], ["O", 0.8935, 0.4385, 0.8377], ["O", 0.1104, 0.0856, 0.8901], ["Si", 0.4062, 0.2219, 0.9076], ["O", 0.2486, 0.6755, 0.7916], ["O", 0.4473, 0.2406, 0.9567], ["O", 0.9239, 0.2775, 0.6216], ["O", 0.8815, 0.9153, 0.8752], ["O", 0.765, 0.9407, 0.6809], ["La", 0.5526, 0.2882, 0.5182], ["Si", 0.5505, 0.6092, 0.717], ["Si", 0.1059, 0.7818, 0.6765], ["O", 0.2206, 0.4095, 0.6084], ["La", 0.823, 0.7987, 0.7381], ["O", 0.832, 0.1311, 0.9066], ["O", 0.948, 0.719, 0.9479], ["Si", 0.4822, 0.4654, 0.8703], ["Si", 0.4488, 0.9598, 0.5251], ["O", 0.8173, 0.793, 0.476], ["O", 0.1242, 0.1302, 0.4456], ["Si", 0.1926, 0.0278, 0.655], ["O", 0.496, 0.4848, 0.4863], ["O", 0.7388, 0.207, 0.7361], ["O", 0.1494, 0.9976, 0.6071], ["O", 0.4992, 0.5092, 0.6832], ["La", 0.2072, 0.1879, 0.575], ["Si", 0.7634, 0.1306, 0.78], ["O", 0.5296, 0.9277, 0.6655], ["O", 0.0237, 0.5768, 0.7664], ["O", 0.2026, 0.502, 0.5288], ["O", 0.7497, 0.663, 0.8011], ["O", 0.99, 0.8163, 0.541], ["O", 0.8809, 0.3646, 0.9829], ["O", 0.1459, 0.8419, 0.8921], ["O", 0.304, 0.3421, 0.6924], ["O", 0.606, 0.4813, 0.8392], ["La", 0.2224, 0.8157, 0.5556], ["O", 0.7587, 0.3121, 0.4802], ["O", 0.507, 0.5527, 0.9118], ["O", 0.5709, 0.7054, 0.9691], ["O", 0.1196, 0.3674, 0.8138], ["Si", 0.7025, 0.0503, 0.5605], ["O", 0.4258, 0.0963, 0.8828], ["O", 0.6252, 0.1159, 0.9874], ["La", 0.8972, 0.6954, 0.8768], ["O", 0.7939, 0.609, 0.5505], ["Si", 0.386, 0.7329, 0.7808], ["Si", 0.628, 0.6171, 0.9331], ["O", 0.1671, 0.6986, 0.7149], ["O", 0.5933, 0.5189, 0.7584], ["O", 0.4244, 0.6823, 0.7326], ["Si", 0.9436, 0.4006, 0.6501], ["O", 0.7898, 0.9519, 0.5365], ["O", 0.3825, 0.852, 0.9873], ["O", 0.1469, 0.9244, 0.688], ["O", 0.9691, 0.9807, 0.4793], ["O", 0.3501, 0.5025, 0.8547], ["O", 0.704, 0.6834, 0.8969], ["O", 0.0797, 0.5521, 0.8725], ["O", 0.1368, 0.1659, 0.6666], ["O", 0.1665, 0.7311, 0.6324], ["O", 0.2625, 0.2663, 0.905], ["O", 0.2348, 0.3245, 0.4728], ["O", 0.681, 0.7713, 0.6184], ["La", 0.9221, 0.3973, 0.759], ["O", 0.2471, 0.7891, 0.4852], ["La", 0.0131, 0.0021, 0.8198], ["O", 0.645, 0.1512, 0.8115], ["O", 0.3801, 0.8768, 0.7878], ["La", 0.7532, 0.2765, 0.8672], ["La", 0.4994, 0.3104, 0.727], ["O", 0.7133, 0.5081, 0.9541], ["Si", 0.0361, 0.4231, 0.8532], ["O", 0.562, 0.0498, 0.5415], ["La", 0.8472, 0.3931, 0.5499], ["Si", 0.2033, 0.2631, 0.7891], ["Si", 0.1672, 0.2901, 0.6938], ["La", 0.7713, 0.1683, 0.6607], ["O", 0.8187, 0.9921, 0.775], ["O", 0.3387, 0.0565, 0.654], ["O", 0.7621, 0.9444, 0.9549], ["O", 0.8782, 0.2018, 0.8053], ["Si", 0.1232, 0.2225, 0.9127], ["O", 0.1353, 0.629, 0.9864], ["O", 0.6346, 0.6459, 0.4542], ["O", 0.7416, 0.1906, 0.5613], ["O", 0.6199, 0.139, 0.4497], ["O", 0.6359, 0.4239, 0.56], ["O", 0.5005, 0.3203, 0.8825], ["Si", 0.8957, 0.8815, 0.5082], ["La", 0.422, 0.0674, 0.8099], ["Si", 0.4702, 0.0593, 0.6799], ["O", 0.5532, 0.1781, 0.6648], ["O", 0.012, 0.4503, 0.4766], ["Si", 0.8636, 0.991, 0.9201], ["O", 0.1249, 0.6268, 0.4412], ["O", 0.1883, 0.125, 0.8068], ["Si", 0.6204, 0.5949, 0.8044], ["O", 0.0692, 0.2978, 0.5352], ["O", 0.3642, 0.3306, 0.5523], ["O", 0.0753, 0.2207, 0.9613], ["O", 0.2312, 0.9997, 0.9542], ["O", 0.4985, 0.6806, 0.8111], ["La", 0.2585, 0.6312, 0.9033], ["O", 0.0391, 0.8125, 0.7803], ["La", 0.5858, 0.6264, 0.5471], ["O", 0.9375, 0.5145, 0.6182], ["O", 0.289, 0.4867, 0.9546], ["O", 0.4521, 0.8243, 0.5453], ["La", 0.2936, 0.5498, 0.659]]}, "definitions": "The barrier for holes is the channel's valence edge less the insulator's, and that for electrons is the insulator's conduction edge less the channel's. By our own rule, the glass's valence edge passes over one filled level for every 20 anions, which in oxides usually puts it 0.2 to 0.7 eV under the highest, and with nitrogen can put it further. Its conduction edge passes over up to as many empty levels that are spread over fewer than ten atoms.", "run_times": ["r²SCAN and HSE06 on the channel's crystal in our DFT code (8 atoms): 26 s on 16 vCPUs (Intel Xeon).", "melt, quench and vibrations of the glass with PET-MAD, 6 runs (112 atoms): 1,949 to 2,708 s each on 4 vCPUs (AMD EPYC).", "r²SCAN relaxation of the glass in our DFT code, 6 runs (112 atoms): 209 to 543 s each on 16 vCPUs (AMD EPYC).", "levels of the glass in our DFT code, once with HSE06 and twice with dielectric-dependent PBE0, 6 runs (112 atoms): 307 to 638 s each on 16 vCPUs (AMD EPYC).", "melt and quench of the insulator on the channel with PET-MAD, 10 runs (216 atoms): 477 to 1,360 s each on 16 vCPUs (AMD EPYC, Intel Xeon).", "r²SCAN relaxation of the stack in our DFT code, 10 runs (216 atoms): 111 to 256 s each on 16 vCPUs (AMD EPYC, Intel Xeon)."]}